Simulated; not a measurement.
{"formula": "La3Mg3Ir", "space_group": "Fd-3m", "property": "relaxed structure and formation energy", "method": {"name": "r²SCAN", "program": "dft", "known_error": "On alloys and other crystals with few anions or none in our tests, it missed measured formation enthalpies by 0.05 eV per atom and volumes by 1.5% on average. Its competing phases and elements may have used any of our builds. Put on one zero, their energies agreed within 0.13 meV per atom in nine of ten, but about one magnetic run in fifty ended in another state."}, "notes": ["A learned potential took the relaxation's first steps, and DFT finished it. No distortion of lower symmetry was looked for, except any that an order of spins or orbitals brings, so the crystal may be unstable against one.", "The values with spin–orbit coupling rest on a further run, with no atom moved. All the others leave it out.", "The hull is built from a list of measured and predicted phases of these elements, in the same method. Most of those were relaxed by a learned potential and then loosely by DFT, which in a few left the potential's cell as it was.", "In our tests the cohesive energies of 22 transition metals missed by 0.4 eV per atom on average, and a compound carries its elements' errors in proportion.", "The states at the Fermi level are averaged over about 0.1 eV.", "A label such as Mg1 counts that element's sites, in the structure's order.", "The formation energy is relative to double hcp La, hcp Mg and fcc Ir.", "Our list of phases has no other structure of this formula, so none was compared."], "structure": {"origin_choice": 2, "cell": {"a": 15.001}, "sites": [["La", "48f", 0.426, 0.125, 0.125], ["Mg", "16c", 0, 0, 0], ["Mg", "32e", 0.2, 0.2, 0.2], ["Ir", "16d", 0.5, 0.5, 0.5]], "relaxed_in": "r²SCAN", "before_relaxation": {"source": "a guess, made by putting other elements into another crystal's structure, and relaxing or resizing it with learned potentials", "space_group": "Fd-3m", "origin_choice": 2, "cell": {"a": 15.041}, "sites": [["La", "48f", 0.4278, 0.125, 0.125], ["Mg", "16c", 0, 0, 0], ["Mg", "32e", 0.2008, 0.2008, 0.2008], ["Ir", "16d", 0.5, 0.5, 0.5]]}}, "values": {"formation_energy_eV_per_atom": -0.387, "energy_above_hull_meV_per_atom": 0, "cohesive_energy_eV_per_atom": 3.82, "band_gap_eV": 0.0, "states_at_fermi_level_per_eV_per_atom": 0.87, "unenhanced_sommerfeld_coefficient_mJ_per_K2_per_mol_of_atoms": 2.04, "density_g_per_cm3": 5.37, "volume_Å3_per_atom": 30.14, "magnetic_order": "none", "formation_energy_with_spin_orbit_eV_per_atom": -0.377, "band_gap_with_spin_orbit_eV": 0.0, "states_at_fermi_level_with_spin_orbit_per_eV_per_atom": 0.85, "dimensions_of_bonding": 3, "is_polar": false, "nearest_neighbours_Å": {"La–Ir": 2.87, "Mg–Mg": 3.18}, "neighbours": {"La": "2 Ir at 2.87 Å (135° apart), 6 Mg (2 at 3.73 and 4 at 3.74 Å) and 4 La at 3.90 Å", "Mg1": "6 Mg at 3.18 Å and 6 La at 3.74 Å [icosahedron]", "Mg2": "6 Mg at 3.18 Å and 6 La (3 at 3.73 and 3 at 3.74 Å) [icosahedron]", "Ir": "6 La at 2.87 Å [octahedron, angles 86 to 94°]"}, "lowest_mixture_of_other_formulas": [{"formula": "LaMg3", "space_group": "Fm-3m", "share_of_atoms": 0.571, "formation_energy_eV_per_atom": -0.152, "structure_is_from": "the Materials Project"}, {"formula": "La2Ir", "space_group": "Pnma", "share_of_atoms": 0.429, "formation_energy_eV_per_atom": -0.685, "structure_is_from": "Alexandria"}], "energy_above_that_mixture_meV_per_atom": -6}, "notes_on_the_results": {"notes": ["The relaxed crystal is itself among the listed phases, one built by analogy with a form of La₃IrCd₃.", "No lower state came from starting with parallel or opposed spins."]}, "run_times": {"relaxation_and_ground_state": ["The learned potential PET-MAD, first guess at the structure, which DFT may not use (28 atoms): 14 s on 4 vCPUs (AMD EPYC).", "r²SCAN single point, 2 runs (28 atoms): 17 s (4×4×4 k-mesh, light settings) and 40 s (16 k-points, spin-polarised) on 4 vCPUs (Intel Xeon).", "r²SCAN single point, 10 runs: from 19 s (28 atoms, 5×5×5 k-mesh) to 1.9 min (56 atoms, 32 k-points, spin-polarised, light settings) on 16 vCPUs, summing to 8.3 min.", "r²SCAN relaxation (28 atoms, 4×4×4 k-mesh, 5 steps): 29 s on 16 vCPUs (Intel Xeon).", "r²SCAN single point with band energies (28 atoms, 4×4×4 k-mesh, bands at 32 k-points): 37 s on 16 vCPUs (Intel Xeon).", "r²SCAN single point with density of states (28 atoms, 3×3×3 k-mesh, 6×6×6 k-mesh for the density of states): 14 s on 16 vCPUs (Intel Xeon).", "r²SCAN+SOC single point with density of states (28 atoms, 3×3×3 k-mesh, 6×6×6 k-mesh for the density of states): 4.4 min on 16 vCPUs (AMD EPYC).", "Together these used 3.8 vCPU-hours."]}}